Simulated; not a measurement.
{"formula": "NiIr3O6", "space_group": "P2/m", "property": "relaxed structure and formation energy", "method": {"name": "r²SCAN", "program": "our DFT code", "known_error": "On oxides and halides in our tests, it missed measured formation enthalpies by 0.07 eV per atom and volumes by 1% on average. Its competing phases and elements may have used any of our builds. Put on one zero, their energies agreed within 0.13 meV per atom in nine of ten, but about one magnetic run in fifty ended in another state."}, "notes": ["A learned potential took the relaxation's first steps, and DFT finished it. No distortion of lower symmetry was looked for, except any that an order of spins or orbitals brings, so the crystal may be unstable against one.", "The values with spin–orbit coupling rest on a further run, with no atom moved and the spins started along c. All the others leave it out. In our tests on six compounds, our DFT code and VASP differed by 0.01 eV per atom on average in the coupling's effect on the formation energy.", "The hull is built from a list of measured and predicted phases of these elements, in the same method. Most of those were relaxed by a learned potential and then loosely by DFT, which in a few left the potential's cell as it was.", "In our tests the cohesive energies of 22 transition metals missed by 0.4 eV per atom on average, and a compound carries its elements' errors in proportion.", "The states at the Fermi level are averaged over about 0.1 eV.", "A label such as Ir1 counts that element's sites, in the structure's order.", "The formation energy is relative to ferromagnetic fcc Ni, fcc Ir and O₂ molecules.", "Our list of phases has no other structure of this formula, so none was compared.", "Without a U, r²SCAN can turn an insulating oxide or halide with moments into a metal.", "r²SCAN can give a metal moments that are too large, or that the real one lacks, and can choose the wrong order."], "values": {"formation_energy_eV_per_atom": -0.798, "energy_above_hull_meV_per_atom": 147, "cohesive_energy_eV_per_atom": 5.1, "band_gap_eV": 0.0, "states_at_fermi_level_per_eV_per_atom": 0.29, "unenhanced_sommerfeld_coefficient_mJ_per_K2_per_mol_of_atoms": 0.69, "density_g_per_cm3": 11.07, "volume_Å3_per_atom": 10.97, "magnetic_order": "ferromagnetic", "kind_of_order_is_decided_in_this_method": true, "net_moment_μB_per_formula_unit": 1.59, "formation_energy_with_spin_orbit_eV_per_atom": -0.822, "band_gap_with_spin_orbit_eV": 0.0, "states_at_fermi_level_with_spin_orbit_per_eV_per_atom": 0.35, "dimensions_of_bonding": 3, "is_polar": false, "nearest_neighbours_Å": {"Ir–O": 1.86, "Ni–O": 2.1}, "neighbours": {"Ni": "6 O (4 at 2.10 and 2 at 2.29 Å)", "Ir1": "6 O (4 at 2.05 and 2 at 2.11 Å) [IrO₆ octahedron, angles 77 to 103°]", "Ir2": "6 O (4 at 1.94 and 2 at 2.03 Å) [IrO₆ octahedron, angles 74 to 106°]", "Ir3": "4 O (2 at 1.86 and 2 at 1.98 Å) and 2 Ir at 3.11 Å [IrO₄ square]", "O1": "3 Ir (1 at 1.86 and 2 at 1.94 Å)", "O2": "3 Ir (1 at 1.98 and 2 at 2.05 Å) and 1 Ni at 2.29 Å", "O3": "2 Ir at 2.03 and 2.11 Å and 2 Ni at 2.10 Å"}, "shortest_distances_of_other_pairs_Å": {"Ni–Ni": 3.11, "Ni–Ir": 3.4}, "lowest_mixture_of_other_formulas": [{"formula": "IrO2", "space_group": "P4_2/mnm", "share_of_atoms": 0.75, "formation_energy_eV_per_atom": -0.949, "structure_is_from": "the Materials Project"}, {"formula": "NiO", "space_group": "Fm-3m", "share_of_atoms": 0.2, "formation_energy_eV_per_atom": -1.167, "structure_is_from": "the Materials Project"}, {"formula": "Ir", "share_of_atoms": 0.05}], "energy_above_that_mixture_meV_per_atom": 147}, "structure": {"cell": {"a": 6.053, "b": 3.105, "c": 6.185, "beta": 109.32}, "sites": [["Ni", "1a", 0, 0, 0], ["Ir", "1e", 0.5, 0.5, 0], ["Ir", "1f", 0, 0.5, 0.5], ["Ir", "1g", 0.5, 0, 0.5], ["O", "2m", 0.1894, 0, 0.4903], ["O", "2m", 0.3987, 0, 0.1612], ["O", "2n", 0.1315, 0.5, 0.8477]], "relaxed_in": "r²SCAN", "before_relaxation": {"source": "a calculated one from the Alexandria database", "space_group": "Cmmm", "cell": {"a": 7.241, "b": 10.104, "c": 3.149}, "sites": [["Ni", "2a", 0, 0, 0], ["Ir", "2b", 0.5, 0, 0], ["Ir", "4f", 0.25, 0.25, 0.5], ["O", "4j", 0, 0.143, 0.5], ["O", "8p", 0.1864, 0.363, 0]]}}, "notes_on_the_results": {"notes": ["The crystal's relaxation began in space group Cmmm with 10 atoms in the primitive cell, and didn't keep that symmetry.", "Through its 6 O, Ni shares edges with 2 Ni and 4 Ir, and corners with 6 Ir. Through its 6 O, Ir1 shares edges with 4 Ni and 2 Ir, and corners with 6 Ir (Ir–O–Ir 117 to 119°). Through its 6 O, Ir2 shares edges with 2 Ir, and corners with 4 Ni and 6 Ir (Ir–O–Ir 117 to 127°). Through its 4 O, Ir3 shares corners with 2 Ni and 8 Ir (Ir–O–Ir 119 to 127°).", "Its electrons could fill whole bands, but these overlap the next by at least 1.47 eV."]}, "run_times": {"relaxation_and_ground_state": ["The learned potential PET-OMat, first guess at the structure, which DFT may not use (10 atoms): 9 s on 4 vCPUs (AMD EPYC).", "Our DFT code, r²SCAN single point, 22 runs: from 6 s (10 atoms, 150 k-points, light settings) to 2.1 min (40 atoms, 48 k-points, spin-polarised, light settings) on 4 vCPUs, summing to 9.4 min.", "Our DFT code, r²SCAN single point, 5 runs (spin-polarised): from 12 s (10 atoms, 1,024 k-points) to 2.8 min (40 atoms, 256 k-points) on 16 vCPUs, summing to 5.2 min.", "Our DFT code, r²SCAN relaxation, 3 runs (10 atoms, spin-polarised): from 27 s (784 k-points, 5 steps) to 46 s (1,024 k-points, 4 steps) on 4 vCPUs, summing to 1.9 min.", "Our DFT code, r²SCAN relaxation, 3 runs (spin-polarised): from 75 s (20 atoms, 512 k-points, 5 steps) to 1.8 min (40 atoms, 256 k-points, 4 steps) on 16 vCPUs (AMD EPYC), summing to 4.7 min.", "Our DFT code, r²SCAN relaxation (20 atoms, 512 k-points, spin-polarised, 11 steps): 9 s on one H100 GPU.", "Our DFT code, r²SCAN single point with band energies (10 atoms, 784 k-points, bands at 570 k-points, spin-polarised): 72 s on 4 vCPUs (Intel Xeon 6975P-C).", "Our DFT code, r²SCAN single point with density of states (10 atoms, 180 k-points, 1,440-point k-mesh for the density of states, spin-polarised): 8 s on 16 vCPUs (AMD EPYC).", "Our DFT code, r²SCAN+SOC single point with density of states (10 atoms, 180 k-points, 1,440-point k-mesh for the density of states): 17 s on one H100 GPU.", "Together these used 3.5 vCPU-hours and 26 s of an H100."]}}